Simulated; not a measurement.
{"formula": "Ta2WCr", "space_group": "Fm-3m", "property": "optical response and colour of a metal", "method": {"name": "r²SCAN", "program": "dft", "known_error": "In our tests on 21 metals, its reflectance near 633 nm missed the measured one by 4 percentage points in the median, but by 19 to 28 in copper, TiN and AuAl₂, and in an earlier test by 38 in VN."}, "notes": ["The spectrum is that of independent particles, without local fields or spin–orbit coupling. The free electrons' damping isn't calculated, but taken as 0.1 eV. The transitions between bands are smeared by 0.1 eV, and their lifetimes, which would smooth peaks and dips, are left out.", "A reflectance is a flat surface's at normal incidence, and the colour is that of its mirror reflection in daylight. They and ε are means over polarisations. The film is free-standing and has that mean ε, and the sunlight is AM1.5G. The sphere is far smaller than the wavelength, and a value for a range is a mean over photon energy.", "These are the figures of the magnetic order that is given, and can change much with that order. The plasma energy and colour can be far off if the moments are false. Its magnetic order, with its orbitals, has less symmetry than the structure, and so adds to any difference between polarisations. Domains, or warmth, would average that part out.", "The lowest plasmon is taken as the first energy at which ε₁ rises through zero with an ε₂ under 2, or under 5 if that zero is sharp. The strongest peak of energy loss can lie far higher. Over 8 eV ε₁ often grazes zero, so the plasmon can be many eV wide, and another zero could have counted. Its energy hasn't been tested against measurement.", "The remaining notes are on the crystal's structure and ground state.", "r²SCAN puts the magnetic metals Cr, Fe and Co too low in energy beside many of their compounds, so one that has been made can seem unstable, most of all where that element is among its competing phases.", "r²SCAN can give a metal moments that are too large, or that the real one lacks, and can choose the wrong order."], "caution": "The crystal's structure or ground state is in some doubt; see the notes after the results.", "values": {"unscreened_plasma_energy_of_free_electrons_eV": 5.9, "lowest_plasmon_eV": 22.86, "interband_onset_eV": null, "reflectance_percent": {"450 nm": 53, "550 nm": 53, "633 nm": 52, "650 nm": 52}, "permittivity_at_633_nm": {"ε1": 4.1, "ε2": 21}, "interband_ε2": {"0.5 eV": 37, "0.75 eV": 42, "1 eV": 41, "1.25 eV": 27, "1.5 eV": 22, "2 eV": 21, "3 eV": 19, "5 eV": 15}, "colour_CIELAB": {"L*": 78, "a*": 0, "b*": 0, "C*": 1}, "sunlight_absorbed_by_an_opaque_piece_percent": 39, "daylight_through_a_10_nm_film_percent": 20, "width_of_hyperbolic_range_eV": null, "absorption_of_a_small_sphere_in_water_um2_per_um3": {"400 to 700 nm": 11, "700 to 1350 nm": 5.2}, "mean_interband_ε2_from_800_to_2500_nm": 34}, "structure": {"cell": {"a": 6.352}, "sites": [["Ta", "8c", 0.25, 0.25, 0.25], ["W", "4a", 0, 0, 0], ["Cr", "4b", 0.5, 0.5, 0.5]], "relaxed_in": "r²SCAN", "starting_structure": "a calculated one from the Alexandria database"}, "ground_state": {"method": "r²SCAN", "program": "dft", "energy_above_hull_meV_per_atom": 89, "magnetic_order": "antiferromagnetic"}, "notes_on_the_results": {"notes": ["The mean ε₁ first rises through zero at 1.72 eV, but with an ε₂ of 21 that is too damped to count as a plasmon. The lowest zero that is sharp, or has little loss, is the plasmon at 22.86 eV.", "The mean ε₂ of the transitions between bands is already over 1 at 0.3 eV, the lowest energy that is looked at, so no onset is given. A clear window, in which it stays under 1 just above the plasmon, is looked for only where the plasmon lies under 5 eV.", "The absorption of a small sphere of it in water has no strong, clear peak between 0.5 and 5 eV, but rises to 36 μm² per μm³ by 5 eV. The sphere's plasmon needs ε₁ near −3.5 and a small ε₂.", "From 1.57 eV to 1.83 eV, ε₁ is negative for one polarisation and positive for another, and that is the widest of several such stretches. But to count as hyperbolic it has to be larger in size than ε₂ in both, and no such range is 0.05 eV wide. Within that stretch it comes nearest at 1.66 eV, where ε is −2.8 + 22i along a and 2.7 + 21i along c.", "The order of its spins splits polarisations that the structure makes alike, so its contrast between polarisations and any hyperbolic range may owe something to that order, and aren't given as values.", "The remaining notes are on the crystal's structure and ground state.", "In its magnetic order, a distortion strains the crystal by up to 0.7%, which is averaged out in the structure that is given."]}, "run_times": {"this_property": ["r²SCAN single point with independent-particle optics (8 atoms, 640 k-points, 320-point k-mesh for the optics, 135 bands, k·p interpolation between the k-points, spin-polarised): 1.9 min on 4 vCPUs (AMD EPYC)."]}}